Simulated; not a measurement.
{"formula": "NiBi", "space_group": "Cmcm", "property": "surface energy and work function", "of": {"face": "(0 0 1)", "termination": "half a plane of NiBi, with NiBi at 2.01 Å beneath it as cut"}, "method": {"name": "r²SCAN on a slab", "program": "dft", "known_error": "In our r²SCAN tests, work functions were 0.2 eV too low on average and up to 0.7 (37 faces of 16 crystals), and five elements' mean surface energies within 21% of measurement; compounds' are untested."}, "notes": ["The slab has no spin, so any moment that Ni would take up at the face is left out.", "The surface stress is rough: in our test on one face of a metal, it went from 0.8 to 1.9 N/m with the mesh and the thickness.", "The cut leaves half of one plane on each side, and a face that ends in a whole plane can have very different values.", "The cut breaks 26.9 Ni–Bi (2.81 to 2.84 Å) and 5.4 Ni–Ni (2.52 Å) bonds per nm², for the two new faces together.", "The slab is bare and stoichiometric. A learned potential (PET-OMat) chose its cut and starting positions, from which r²SCAN relaxed it. A reconstruction may have been missed, and no other thickness was tried.", "The values leave out spin–orbit coupling."], "caution": "The crystal's structure or ground state is in some doubt; see the notes after the results.", "values": {"surface_energy_J_per_m2": 0.88, "work_function_eV": 4.3, "tensile_surface_stress_averaged_over_directions_N_per_m": 1.5, "outer_atoms_move_out_from_slab_middle_A": {"Ni": -0.33, "Bi": -0.06}}, "structure": {"cell": {"a": 3.721, "b": 10, "c": 4.016}, "sites": [["Ni", "4c", 0, 0.0758, 0.25], ["Bi", "4c", 0, 0.3611, 0.25]], "relaxed_in": "r²SCAN", "starting_structure": "a calculated one from the Materials Cloud three-dimensional crystals database, as copied in the data set Massive Atomic Diversity", "slab": {"atoms": 32, "thickness_A": 16.1, "surface_cell": {"a": 5.33, "b": 7.44, "gamma": 69.6}}}, "ground_state": {"method": "r²SCAN", "program": "dft", "energy_above_hull_meV_per_atom": 139, "magnetic_order": "none"}, "notes_on_the_results": {"notes": ["Another cut of this face gives 0.78 J/m².", "The remaining notes are on the crystal's structure and ground state.", "Another structure of this formula, one from the Materials Project in space group P6_3/mmc, lies 115 meV per atom below the crystal."]}, "run_times": {"this_property": ["The learned potential PET-OMat, first guess at the structure, which DFT may not use (4 atoms): 8 s on 4 vCPUs (Intel Xeon).", "The learned potential PET-OMat, screening and relaxations of candidate slabs, 3 runs (at most 112 atoms): from 26 s (1 face) to 2.1 min (13 faces) on 16 vCPUs, summing to 3.0 min.", "r²SCAN relaxation in a fixed cell, 4 runs (cell with vacuum): from 14 s (12 atoms, 90 k-points, 4 steps) to 99 s (32 atoms, 35 k-points, 5 steps) on 16 vCPUs (Intel Xeon), summing to 3.0 min.", "r²SCAN single point, 5 runs: from 11 s (12 atoms, 210 k-points, cell with vacuum) to 3.8 min (32 atoms, 88 k-points, cell with vacuum) on 16 vCPUs (Intel Xeon), summing to 5.3 min.", "r²SCAN single point, 3 runs (4 atoms): from 37 s (2,730 k-points) to 43 s (3,825 k-points) on 4 vCPUs (Intel Xeon), summing to 2.0 min.", "Together these used 3.2 vCPU-hours.", "These runs were for 4 cuts of its faces together."]}}